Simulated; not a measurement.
{"formula": "Ag2SnTe2", "space_group": "C2/c", "property": "spin–orbit splittings at the band edges", "method": {"name": "r²SCAN with spin–orbit coupling", "program": "dft", "known_error": "In our tests on 11 semiconductors with no atom heavier than tellurium, r²SCAN's split-off energies were typically 5% under the measured ones (in Carrier and Wei, arXiv:cond-mat/0403409), while its gaps are usually too narrow, and its spin splittings have had only one test against measurement (Sakano et al., arXiv:1205.3005)."}, "notes": ["The bands, and so the gap, were made self-consistent with spin–orbit coupling, with no atom moved.", "The crystal has an inversion, which with time reversal keeps every level twofold, so no band's spins are split.", "Coordinates of k are in the reciprocal axes of the conventional cell.", "The remaining notes are on the crystal's structure and ground state.", "r²SCAN+rVV10 puts Cu's and Ag's filled d levels too high, so such a compound's gap is typically 0.6 to 1.1 eV too narrow, and can close."], "structure": {"cell": {"a": 8.998, "b": 13.296, "c": 6.329, "beta": 131.1}, "sites": [["Ag", "8f", 0.1679, 0.037, 0.0572], ["Sn", "4e", 0, 0.3907, 0.25], ["Te", "4e", 0, 0.1448, 0.25], ["Te", "4e", 0, 0.6374, 0.25]], "relaxed_in": "r²SCAN+rVV10", "starting_structure": "a calculated one from the Alexandria database"}, "values": {"r²SCAN_gap_without_the_coupling_eV": 0.4, "r²SCAN_gap_with_the_coupling_eV": 0.38, "valence_top_at": "near k = (0.16, 0, −0.56)", "conduction_bottom_at": "near k = (0.94, 0, −0.38)", "valence_spin_splitting_meV": 0, "valence_spin_splitting_coefficient_α_eV_Å": 0, "conduction_spin_splitting_meV": 0, "conduction_spin_splitting_coefficient_α_eV_Å": 0}, "ground_state": {"method": "r²SCAN+rVV10", "program": "dft", "energy_above_hull_meV_per_atom": 102, "magnetic_order": "none"}, "notes_on_the_results": {"notes": ["Without the coupling, neither edge is a threefold level that lies clear of the other bands, so no split-off energy is given."]}, "run_times": {"this_property": ["r²SCAN single point, 2 runs (10 atoms): 9 s (32 k-points) and 20 s (144 k-points) on 4 vCPUs (AMD EPYC).", "r²SCAN single point with band energies, 2 runs (10 atoms, 75 k-points): 10 s (bands at 56 k-points) and 15 s (bands at 124 k-points) on 16 vCPUs (AMD EPYC).", "r²SCAN single point with band energies (10 atoms, 75 k-points, bands at 34 k-points): 20 s on 4 vCPUs (AMD EPYC).", "r²SCAN+SOC single point with band energies (10 atoms, 48 k-points, with a search for the band edges over many further k-points): 25 s on 16 vCPUs (AMD EPYC).", "Together these used 17 vCPU-minutes."]}}